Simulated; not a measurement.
{"formula": "Sc2Zr2BiAs", "space_group": "I4mm", "property": "electric field gradients and quadrupole couplings", "method": {"name": "r²SCAN", "program": "dft", "known_error": "In our tests on 74 crystals, 83 quadrupole couplings of various elements lay typically 10% from the measured ones, and within 25% four times in five, though small ones can be far off."}, "notes": ["The gradients are for atoms at rest. Vzz is the tensor's principal value of largest size. A coupling is the size of eQVzz/h, for the isotope's tabulated quadrupole moment Q (Stone, IAEA, INDC(NDS)-0833, 2021, and for Bi arXiv:2503.19488). A site's number counts its element's sites in the structure's order. The gradients are calculated with harder PAW data than usual, which can change the gradients at elements other than Bi by about a tenth.", "Spin–orbit coupling is left out, which can move the gradients at and beside Bi. In our tests it moved some heavy elements' by next to nothing, and Bi's in Bi₂Se₃ by over half."], "caution": "Some of these results are doubtful; see the notes after them.", "structure": {"cell": {"a": 4.095, "c": 15.79}, "sites": [["Sc", "2a", 0, 0, 0], ["Sc", "2a", 0, 0, 0.3551], ["Zr", "4b", 0, 0.5, 0.1636], ["Bi", "2a", 0, 0, 0.8126], ["As", "2a", 0, 0, 0.5315]], "relaxed_in": "r²SCAN", "starting_structure": "a calculated one from the Open Quantum Materials Database"}, "values": {"sites": {"Sc1": {"Vzz_1e21_V_per_m2": -3.57, "asymmetry": 0.0, "isotope": "45Sc", "quadrupole_coupling_size_MHz": 19.0, "highest_NQR_line_MHz": 4.07}, "Sc2": {"Vzz_1e21_V_per_m2": -2.47, "asymmetry": 0.0, "isotope": "45Sc", "quadrupole_coupling_size_MHz": 13.2, "highest_NQR_line_MHz": 2.82}, "Zr": {"Vzz_1e21_V_per_m2": 1.77, "asymmetry": 0.67, "isotope": "91Zr", "quadrupole_coupling_size_MHz": 7.55, "highest_NQR_line_MHz": 2.11}, "Bi": {"Vzz_1e21_V_per_m2": 8.16, "asymmetry": 0.0, "Vzz_axis": "along c (towards a neighbouring Sc)", "isotope": "209Bi", "quadrupole_coupling_size_MHz": 83.2, "highest_NQR_line_MHz": 13.9}, "As": {"Vzz_1e21_V_per_m2": -2.91, "asymmetry": 0.0, "isotope": "75As", "quadrupole_coupling_size_MHz": 21.9, "highest_NQR_line_MHz": 10.9}}}, "ground_state": {"method": "r²SCAN", "program": "dft", "energy_above_hull_meV_per_atom": 87, "magnetic_order": "none"}, "notes_on_the_results": {"notes": ["By Löwdin's projections, Bi's p orbital along the axis of Vzz holds 1.30 electrons, and the two across it 1.32 each on average. These counts move charge from anions to cations, so they compare only between sites with like neighbours, and to about 0.03 electron. In our tests an imbalance of under 0.2 electron followed the gradient poorly.", "At Sc1, Sc2, Zr and As, a coarser mesh of k-points may change the gradient by up to a quarter, or by 0.04 × 10²¹ V/m² where it is small."]}, "run_times": {"this_property": ["r²SCAN single point with electric field gradients (6 atoms, 3,087 k-points, 800 eV cutoff): 34 s on 16 vCPUs (AMD EPYC).", "r²SCAN single point with electric field gradients (6 atoms, 1,600 k-points, 800 eV cutoff): 65 s on 4 vCPUs (AMD EPYC).", "r²SCAN single point (6 atoms, 800 k-points): 24 s on 4 vCPUs (AMD EPYC).", "Together these used 15 vCPU-minutes."]}}